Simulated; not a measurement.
{"formula": "TiMnPt14", "space_group": "P4/mmm", "property": "magnetic ground state among collinear orders", "method": {"name": "r²SCAN", "program": "dft", "known_error": "On metals of V to Ni other than oxides and halides in our tests, it told rightly whether a magnet has a net moment or is an antiferromagnet in 82 of 96, made strong magnets' net moments 14% too large on average, and gave moments to 13 of 22 that have no magnetic order. Its competing phases and elements may have used any of our builds. Put on one zero, their energies agreed within 0.13 meV per atom in nine of ten, but about one magnetic run in fifty ended in another state."}, "notes": ["The moments are spins alone, and a site's is that within a sphere whose radius is about 0.4 of its atom's shortest bond.", "The values with spin–orbit coupling rest on a further run, with no atom moved and the spins started along c. All the others leave it out.", "Plain r²SCAN's moments in the antiferromagnetic metals that we tested were about right where the measured ones are large, but 1 to 2 μB too high where those are about 2 μB or less. Plain r²SCAN also gives moments, small or large, to many metals that have no magnetic order."], "caution": "Some of these results are doubtful; see the notes after them.", "values": {"magnetic_order": "antiferromagnetic", "kind_of_order_is_decided_in_this_method": true, "net_moment_μB_per_formula_unit": 0.0, "site_moments_μB": {"Mn": [4.03, -4.03]}, "with_spin_orbit": {"sizes_of_spin_moments_μB": {"Mn": 4.02}}, "without_it_on_the_same_k_points": {"sizes_of_spin_moments_μB": {"Mn": 4.04}}, "list_of_orders": [{"order": "the ground state's order (spins opposed in all of the Mn–Mn pairs at 5.54 Å and none at 7.90 Å)", "energy_meV_per_magnetic_atom": -12.7}, {"order": "parallel spins", "energy_meV_per_magnetic_atom": 0}, {"order": "spins opposed in half of the Mn–Mn pairs at 5.54 Å and all at 7.90 Å", "energy_meV_per_magnetic_atom": 14.2}, {"order": "spins opposed in none of the Mn–Mn pairs at 5.54 Å and all at 7.90 Å", "energy_meV_per_magnetic_atom": 34}]}, "structure": {"cell": {"a": 5.535, "c": 7.908}, "sites": [["Ti", "1a", 0, 0, 0], ["Mn", "1c", 0.5, 0.5, 0], ["Pt", "1b", 0, 0, 0.5], ["Pt", "1d", 0.5, 0.5, 0.5], ["Pt", "2e", 0, 0.5, 0.5], ["Pt", "2f", 0, 0.5, 0], ["Pt", "8r", 0.2489, 0.2489, 0.2429]], "relaxed_in": "r²SCAN", "starting_structure": "a calculated one from the Alexandria database"}, "ground_state": {"method": "r²SCAN", "program": "dft", "energy_above_hull_meV_per_atom": 33}, "notes_on_the_results": {"notes": ["By their coarse meshes of k-points, the list's energies can be several meV off.", "Spins are opposed in all of the Mn–Mn pairs at 5.54 Å and in none at 7.83 Å. The spins form alternating (110) layers, 3.9 Å apart.", "This is the lowest state found from six collinear starts. The list's distances and energies, per Mn, are from rougher runs with fewer k-points, on the structure relaxed from parallel spins. With the two compared states relaxed and with the full k-points, this state lies 6.8 meV per Mn below parallel spins. The list leaves out further states, from +36 up."]}}